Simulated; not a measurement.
{"series": "Responses to fields and strains: HfO2 with n Y on cation sites and n F on anion sites, in a cell of 32 formula units, stress-free", "what_changes": "the number n", "about": "These values are gathered from the members' own records, and the series may have further members that aren't given here. A pair of members is compared in the methods that have both. The methods disagree on it if two put it in opposite orders, each by more than any stated margin, and it's otherwise too close to tell if one is within that margin. Signs are counted likewise. A percentage is null where the mean size is within the margin. Agreement between methods doesn't show that they're right.", "quantities": [{"quantity": "the polar phase's mean static permittivity", "methods_and_checks": ["DFT, for one domain at 0 K, from structures that the learned potential PET-MAD proposed. Each functional has its own relaxations. Against measurements, the static permittivity of stress-free cells in r²SCAN+rVV10 had errors of −31 to +145% (8 values) in HfO2 and its alloys and −11 to +27% (6 values) in ZrO2 and its alloys."], "members": [{"member": "n = 0 (Hf32O64)", "r²SCAN+rVV10": 20.9, "r²SCAN": 21.6, "PBEsol": 22.3, "LDA": 21.1, "HSE06": 20.8}, {"member": "n = 1 (Hf31YO63F)", "r²SCAN+rVV10": 20.8, "r²SCAN": 21.5, "PBEsol": 22.1, "LDA": 20.9, "HSE06": 20.6}, {"member": "n = 2 (Hf30Y2O62F2)", "r²SCAN+rVV10": 20.6, "r²SCAN": 21.3, "PBEsol": 21.9, "LDA": 20.7, "HSE06": 20.5}, {"member": "n = 4 (Hf28Y4O60F4)", "r²SCAN+rVV10": 20.1, "r²SCAN": 20.7, "PBEsol": 21.3, "LDA": 20.2, "HSE06": 20.0}], "agreement": {"margin": 0.2, "all methods": {"on_each_member's_sign": {"agree": 4, "disagree": 0}, "on_each_pair's_order": {"agree": 4, "disagree": 0, "too_close_to_tell": 2}}, "r²SCAN against r²SCAN+rVV10": {"on_each_member's_sign": {"agree": 4, "disagree": 0}, "on_each_pair's_order": {"agree": 4, "disagree": 0, "too_close_to_tell": 2}, "mean_difference": 0.675, "mean_absolute_difference_as_percent_of_the_mean_size": 3.3, "mean_absolute_difference_in_changes_between_members_as_percent_of_their_mean_size": 11.5}, "PBEsol against r²SCAN+rVV10": {"on_each_member's_sign": {"agree": 4, "disagree": 0}, "on_each_pair's_order": {"agree": 4, "disagree": 0, "too_close_to_tell": 2}, "mean_difference": 1.3, "mean_absolute_difference_as_percent_of_the_mean_size": 6.3, "mean_absolute_difference_in_changes_between_members_as_percent_of_their_mean_size": 23.1}, "LDA against r²SCAN+rVV10": {"on_each_member's_sign": {"agree": 4, "disagree": 0}, "on_each_pair's_order": {"agree": 4, "disagree": 0, "too_close_to_tell": 2}, "mean_difference": 0.125, "mean_absolute_difference_as_percent_of_the_mean_size": 0.6, "mean_absolute_difference_in_changes_between_members_as_percent_of_their_mean_size": 11.5}, "HSE06 against r²SCAN+rVV10": {"on_each_member's_sign": {"agree": 4, "disagree": 0}, "on_each_pair's_order": {"agree": 4, "disagree": 0, "too_close_to_tell": 2}, "mean_difference": -0.125, "mean_absolute_difference_as_percent_of_the_mean_size": 0.6, "mean_absolute_difference_in_changes_between_members_as_percent_of_their_mean_size": 11.5}}}, {"quantity": "the polar phase's e33, in C/m²", "methods_and_checks": ["DFT, for one domain at 0 K, from structures that the learned potential PET-MAD proposed. Each functional has its own relaxations. Signs are for an axis along the polarisation, as counted from the fluorite structure. This quantity wasn't checked against measurements in HfO2 or ZrO2."], "members": [{"member": "n = 0 (Hf32O64)", "r²SCAN+rVV10": -1.4, "r²SCAN": -1.27, "PBEsol": -1.34, "LDA": -1.47, "HSE06": -1.3}, {"member": "n = 1 (Hf31YO63F)", "r²SCAN+rVV10": -1.38, "r²SCAN": -1.26, "PBEsol": -1.31, "LDA": -1.44, "HSE06": -1.27}, {"member": "n = 2 (Hf30Y2O62F2)", "r²SCAN+rVV10": -1.37, "r²SCAN": -1.25, "PBEsol": -1.29, "LDA": -1.42, "HSE06": -1.25}, {"member": "n = 4 (Hf28Y4O60F4)", "r²SCAN+rVV10": -1.16, "r²SCAN": -1.02, "PBEsol": -1.08, "LDA": -1.23, "HSE06": -1.0}], "agreement": {"margin": 0.015, "all methods": {"on_each_member's_sign": {"agree": 4, "disagree": 0}, "on_each_pair's_order": {"agree": 4, "disagree": 0, "too_close_to_tell": 2}}, "r²SCAN against r²SCAN+rVV10": {"on_each_member's_sign": {"agree": 4, "disagree": 0}, "on_each_pair's_order": {"agree": 4, "disagree": 0, "too_close_to_tell": 2}, "mean_difference": 0.127, "mean_absolute_difference_as_percent_of_the_mean_size": 9.6, "mean_absolute_difference_in_changes_between_members_as_percent_of_their_mean_size": 9.6}, "PBEsol against r²SCAN+rVV10": {"on_each_member's_sign": {"agree": 4, "disagree": 0}, "on_each_pair's_order": {"agree": 5, "disagree": 0, "too_close_to_tell": 1}, "mean_difference": 0.0725, "mean_absolute_difference_as_percent_of_the_mean_size": 5.5, "mean_absolute_difference_in_changes_between_members_as_percent_of_their_mean_size": 9.6}, "LDA against r²SCAN+rVV10": {"on_each_member's_sign": {"agree": 4, "disagree": 0}, "on_each_pair's_order": {"agree": 5, "disagree": 0, "too_close_to_tell": 1}, "mean_difference": -0.0625, "mean_absolute_difference_as_percent_of_the_mean_size": 4.7, "mean_absolute_difference_in_changes_between_members_as_percent_of_their_mean_size": 9.6}, "HSE06 against r²SCAN+rVV10": {"on_each_member's_sign": {"agree": 4, "disagree": 0}, "on_each_pair's_order": {"agree": 5, "disagree": 0, "too_close_to_tell": 1}, "mean_difference": 0.122, "mean_absolute_difference_as_percent_of_the_mean_size": 9.2, "mean_absolute_difference_in_changes_between_members_as_percent_of_their_mean_size": 26.0}}}, {"quantity": "the polar phase's d33 with its plane clamped, in pm/V", "methods_and_checks": ["DFT, for one domain at 0 K, from structures that the learned potential PET-MAD proposed. Each functional has its own relaxations. Signs are for an axis along the polarisation, as counted from the fluorite structure. This quantity wasn't checked against measurements in HfO2 or ZrO2."], "members": [{"member": "n = 0 (Hf32O64)", "r²SCAN+rVV10": -3.42, "r²SCAN": -3.1, "PBEsol": -3.42, "LDA": -3.64, "HSE06": -3.11}, {"member": "n = 1 (Hf31YO63F)", "r²SCAN+rVV10": -3.44, "r²SCAN": -3.12, "PBEsol": -3.41, "LDA": -3.62, "HSE06": -3.1}, {"member": "n = 2 (Hf30Y2O62F2)", "r²SCAN+rVV10": -3.48, "r²SCAN": -3.16, "PBEsol": -3.41, "LDA": -3.62, "HSE06": -3.13}, {"member": "n = 4 (Hf28Y4O60F4)", "r²SCAN+rVV10": -3.05, "r²SCAN": -2.66, "PBEsol": -2.94, "LDA": -3.22, "HSE06": -2.58}], "agreement": {"margin": 0.05, "all methods": {"on_each_member's_sign": {"agree": 4, "disagree": 0}, "on_each_pair's_order": {"agree": 3, "disagree": 0, "too_close_to_tell": 3}}, "r²SCAN against r²SCAN+rVV10": {"on_each_member's_sign": {"agree": 4, "disagree": 0}, "on_each_pair's_order": {"agree": 4, "disagree": 0, "too_close_to_tell": 2}, "mean_difference": 0.337, "mean_absolute_difference_as_percent_of_the_mean_size": 10.1, "mean_absolute_difference_in_changes_between_members_as_percent_of_their_mean_size": 16.0}, "PBEsol against r²SCAN+rVV10": {"on_each_member's_sign": {"agree": 4, "disagree": 0}, "on_each_pair's_order": {"agree": 3, "disagree": 0, "too_close_to_tell": 3}, "mean_difference": 0.0525, "mean_absolute_difference_as_percent_of_the_mean_size": 1.6, "mean_absolute_difference_in_changes_between_members_as_percent_of_their_mean_size": 28.2}, "LDA against r²SCAN+rVV10": {"on_each_member's_sign": {"agree": 4, "disagree": 0}, "on_each_pair's_order": {"agree": 3, "disagree": 0, "too_close_to_tell": 3}, "mean_difference": -0.178, "mean_absolute_difference_as_percent_of_the_mean_size": 5.3, "mean_absolute_difference_in_changes_between_members_as_percent_of_their_mean_size": 19.1}, "HSE06 against r²SCAN+rVV10": {"on_each_member's_sign": {"agree": 4, "disagree": 0}, "on_each_pair's_order": {"agree": 3, "disagree": 0, "too_close_to_tell": 3}, "mean_difference": 0.367, "mean_absolute_difference_as_percent_of_the_mean_size": 11.0, "mean_absolute_difference_in_changes_between_members_as_percent_of_their_mean_size": 37.4}}}, {"quantity": "the tetragonal phase's mean static permittivity", "methods_and_checks": ["DFT, for one domain at 0 K, from structures that the learned potential PET-MAD proposed. Each functional has its own relaxations. Against measurements, the static permittivity of stress-free cells in r²SCAN+rVV10 had errors of −31 to +145% (8 values) in HfO2 and its alloys and −11 to +27% (6 values) in ZrO2 and its alloys."], "members": [{"member": "n = 0 (Hf32O64)", "r²SCAN+rVV10": 79.6, "r²SCAN": 122.1, "PBEsol": 85.4, "LDA": 56.2, "HSE06": 81.3}, {"member": "n = 1 (Hf31YO63F)", "note": "Its own record lists a doubt. The tetragonal phase's ions don't respond linearly to fields of ±1 MV/cm in r²SCAN+rVV10, so its linear values may hold only for much smaller ones.", "r²SCAN+rVV10": 134.0, "PBEsol": 135.7, "LDA": 58.5}, {"member": "n = 2 (Hf30Y2O62F2)", "note": "In r²SCAN+rVV10, r²SCAN, PBEsol and HSE06 the tetragonal cell has distorted with the cell's own period, and only 40 to 50% of the Hf and Zr that could have eight bonds keep them. That can halve its permittivity. The other methods are in a less distorted form. In r²SCAN+rVV10 the tetragonal cell would deform if it were wholly free, so its permittivity is only that of a held cell. The other methods weren't tested for that. The tetragonal phase's atoms moved further after its cell was relaxed, which leaves a stress of 1.1 GPa in r²SCAN+rVV10.", "PBEsol": 33.5, "LDA": 45.5, "HSE06": 30.8}, {"member": "n = 4 (Hf28Y4O60F4)", "note": "In every method the tetragonal cell has distorted with the cell's own period, and only 25 to 61% of the Hf and Zr that could have eight bonds keep them. That can halve its permittivity. The tetragonal phase's ions don't respond linearly to fields of ±1 MV/cm in r²SCAN+rVV10, so its linear values may hold only for much smaller ones.", "r²SCAN+rVV10": 34.5, "r²SCAN": 33.1, "PBEsol": 34.8, "LDA": 34.9, "HSE06": 42.9}]}, {"quantity": "the monoclinic phase's mean static permittivity", "methods_and_checks": ["DFT, for one domain at 0 K, from structures that the learned potential PET-MAD proposed. Each functional has its own relaxations. Against measurements, the static permittivity of stress-free cells in r²SCAN+rVV10 had errors of −31 to +145% (8 values) in HfO2 and its alloys and −11 to +27% (6 values) in ZrO2 and its alloys."], "members": [{"member": "n = 0 (Hf32O64)", "r²SCAN+rVV10": 17.3, "r²SCAN": 17.6, "PBEsol": 18.2, "LDA": 17.5, "HSE06": 17.0}, {"member": "n = 1 (Hf31YO63F)", "r²SCAN+rVV10": 17.1, "r²SCAN": 17.5, "PBEsol": 18.0, "LDA": 17.3, "HSE06": 16.8}, {"member": "n = 2 (Hf30Y2O62F2)", "r²SCAN+rVV10": 17.0, "r²SCAN": 17.4, "PBEsol": 17.9, "LDA": 17.1, "HSE06": 16.8}, {"member": "n = 4 (Hf28Y4O60F4)", "r²SCAN+rVV10": 16.5, "r²SCAN": 16.9, "PBEsol": 17.4, "LDA": 16.6, "HSE06": 16.3}], "agreement": {"margin": 0.2, "all methods": {"on_each_member's_sign": {"agree": 4, "disagree": 0}, "on_each_pair's_order": {"agree": 3, "disagree": 0, "too_close_to_tell": 3}}, "r²SCAN against r²SCAN+rVV10": {"on_each_member's_sign": {"agree": 4, "disagree": 0}, "on_each_pair's_order": {"agree": 3, "disagree": 0, "too_close_to_tell": 3}, "mean_difference": 0.375, "mean_absolute_difference_as_percent_of_the_mean_size": 2.2, "mean_absolute_difference_in_changes_between_members_as_percent_of_their_mean_size": 12.0}, "PBEsol against r²SCAN+rVV10": {"on_each_member's_sign": {"agree": 4, "disagree": 0}, "on_each_pair's_order": {"agree": 4, "disagree": 0, "too_close_to_tell": 2}, "mean_difference": 0.9, "mean_absolute_difference_as_percent_of_the_mean_size": 5.3, "mean_absolute_difference_in_changes_between_members_as_percent_of_their_mean_size": 0.0}, "LDA against r²SCAN+rVV10": {"on_each_member's_sign": {"agree": 4, "disagree": 0}, "on_each_pair's_order": {"agree": 4, "disagree": 0, "too_close_to_tell": 2}, "mean_difference": 0.15, "mean_absolute_difference_as_percent_of_the_mean_size": 0.9, "mean_absolute_difference_in_changes_between_members_as_percent_of_their_mean_size": 16.0}, "HSE06 against r²SCAN+rVV10": {"on_each_member's_sign": {"agree": 4, "disagree": 0}, "on_each_pair's_order": {"agree": 3, "disagree": 0, "too_close_to_tell": 3}, "mean_difference": -0.25, "mean_absolute_difference_as_percent_of_the_mean_size": 1.5, "mean_absolute_difference_in_changes_between_members_as_percent_of_their_mean_size": 16.0}}}]}